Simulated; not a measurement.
{"formula": "Ca4Bi6O13", "space_group": "Amm2", "property": "quasiparticle band gap", "method": {"name": "G₀W₀ from r²SCAN, without phonons or spin–orbit coupling, but for the values that name the coupling", "program": "dft", "known_error": "In our tests on nine simple compounds of Tl, Pb or Bi, G₀W₀ from r²SCAN was 0.3 eV too wide on average with spin–orbit coupling."}, "notes": ["Whether the gap is direct is left open, since the calculated cell is nearly 2 copies of a smaller one, whose bands it folds together.", "For the gap with spin–orbit coupling, each band edge is moved as the coupling moves it in r²SCAN.", "Excitons absorb light below this gap: by some tens of meV in a covalent semiconductor, by up to several tenths of an eV in an oxide, and by 1 to 4 eV where molecular ions or separate groups, such as NO₂⁻ or VO₄³⁻, hold them.", "The DFT code gives the quasiparticle levels, and our own scripts extrapolate them in plane waves and k-points and interpolate them onto a denser mesh of k-points."], "values": {"band_gap_eV": 3.31, "gap_type": null, "least_direct_gap_eV": null, "numerical_error_eV": 0.09, "quasiparticle_weight_at_valence_top": 0.76, "quasiparticle_weight_at_conduction_bottom": 0.81, "gap_between_the_same_states_in_r²SCAN_eV": 2.27, "gap_between_the_same_states_with_bare_exchange_eV": 9.5, "band_gap_with_spin_orbit_eV": 3.2}, "measured": ["Measured: band gap 2.82 eV (powder, diffuse reflectance)."], "structure": {"cell": {"a": 7.229, "b": 17.473, "c": 5.935}, "sites": [["Ca", "8f", 0.2469, 0.2147, 0], ["Bi", "4c", 0.2723, 0, 0.0707], ["Bi", "4d", 0, 0.1118, 0.5495], ["Bi", "4e", 0.5, 0.1136, 0.558], ["O", "2a", 0, 0, 0.168], ["O", "4d", 0, 0.217, 0.7156], ["O", "4e", 0.5, 0.2203, 0.706], ["O", "8f", 0.2433, 0.1536, 0.3559], ["O", "8f", 0.267, 0.0895, 0.8401]], "relaxed_in": "r²SCAN", "starting_structure": "a calculated one from the Materials Project"}, "ground_state": {"method": "r²SCAN", "program": "dft", "energy_above_hull_meV_per_atom": 4, "band_gap_eV": 2.27, "band_gap_with_spin_orbit_eV": 2.15, "magnetic_order": "none"}, "notes_on_the_results": {"notes": ["On 16 k-points, with the screening and the empty bands cut off at 100 eV, G₀W₀'s gap is an unconverged 2.90 eV. Extrapolating the mesh, from 6 and 16 points, changes that by −0.01 eV. Extrapolating the basis, by runs with harder PAW files and cutoffs of up to 260 eV on a coarser mesh, and by a remainder that is fitted to higher cutoffs in small cells, changes it by +0.43 eV. The numerical error is about ±0.09 eV, mostly from the basis.", "The remaining notes are on the crystal's structure and ground state.", "The crystal's relaxation began in space group Pm with 23 atoms in the primitive cell, and ended within 0.03 Å of the higher symmetry of space group Amm2."]}, "run_times": {"this_property": ["G₀W₀@r²SCAN quasiparticle energies with their ground state, 3 runs (23 atoms): from 23 s (2 k-points, 955 bands, 100 eV screening cutoff) to 85 s (6 k-points, 955 bands, 100 eV screening cutoff) on 4 vCPUs, summing to 2.6 min.", "G₀W₀@r²SCAN quasiparticle energies with their ground state, 2 runs (23 atoms): 44 s (2 k-points, 1,932 bands, 165 eV screening cutoff) and 52 s (16 k-points, 955 bands, 100 eV screening cutoff) on 16 vCPUs (AMD EPYC).", "G₀W₀@r²SCAN quasiparticle energies with their ground state (23 atoms, 2 k-points, 3,696 bands, 260 eV screening cutoff): 68 s on 60 vCPUs (Intel Xeon).", "r²SCAN single point with band energies, 2 runs (23 atoms, 24 k-points): 13 s (bands at 4 k-points) and 20 s (bands at 1 k-point) on 4 vCPUs.", "r²SCAN+SOC single point with band energies (23 atoms, 24 k-points, with a search for the band edges over many further k-points): 41 s on 16 vCPUs (AMD EPYC).", "Together these used 1.9 vCPU-hours."]}}